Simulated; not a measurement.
{"formula": "KSmS2", "space_group": "R-3m", "property": "band gap under pressure", "method": {"name": "r²SCAN+rVV10, from cells of slightly less and more volume with the shape and atoms relaxed, at 0 K", "program": "our DFT code", "known_error": "In our tests of r²SCAN on nine mostly stiff crystals without moments, the gap's dE/d ln V was on average 1.0 eV from the measured one and its dE/dP 7 meV per GPa, though a soft crystal's error per GPa can be many times that; none of those tests used our PAW files with 4f in the core."}, "notes": ["With 4f held in the core, the band edges are those of the other electrons, and the real crystal may have a 4f level between them.", "The remaining notes are on the crystal's structure and ground state.", "Sm is calculated as trivalent, with its 4f electrons held in the core, so their moment and levels are left out. Its PAW file is pslibrary's, regenerated with an added f projector that was set by agreement with VASP.", "Sm's empty 4f level may really lie below the conduction band, and narrow the gap.", "The gap in r²SCAN+rVV10 is usually too narrow, unless a real 4f level lies inside it."], "structure": {"cell": {"a": 4.11, "c": 21.831}, "sites": [["K", "3a", 0, 0, 0], ["Sm", "3b", 0, 0, 0.5], ["S", "6c", 0, 0, 0.2362]], "relaxed_in": "r²SCAN+rVV10", "starting_structure": "a measured one from the Crystallography Open Database"}, "values": {"gap_slope_with_pressure_meV_per_GPa": -44.4, "gap_slope_with_log_volume_eV": 2.08, "least_direct_gap_slope_with_log_volume_eV": 2.19, "hydrostatic_bulk_modulus_GPa": 46.8}, "ground_state": {"method": "r²SCAN+rVV10", "program": "our DFT code", "energy_above_hull_meV_per_atom": 0, "band_gap_eV": 2.55, "magnetic_order_without_4f_moments": "none"}, "notes_on_the_results": {"notes": ["With 2% less and more volume (steps of 0.02 in ln V), and the shape and atoms relaxed, the pressure changes by +0.98 and −0.89 GPa, which is a bulk modulus of 46.8 GPa. Each 1% of volume changes a by 0.28% and c by 0.44%.", "The r²SCAN+rVV10 gap changes by −42 meV when squeezed and by +41 meV when stretched, so dE/d ln V is 2.08 eV and dE/dP is −44.4 meV per GPa.", "The least direct gap changes by −44 meV when squeezed and by +43 meV when stretched, so its dE/d ln V is 2.19 eV and its dE/dP is −46.8 meV per GPa."]}, "run_times": {"this_property": ["Our DFT code, r²SCAN+rVV10 relaxation in a fixed cell, 5 runs (4 atoms, 392 k-points): from 9 s (2 steps) to 13 s (3 steps) on 4 vCPUs (AMD EPYC), summing to 58 s.", "Our DFT code, r²SCAN+rVV10 single point with band energies, 3 runs (4 atoms, bands at 39 k-points): from 5 s (100 k-points) to 6 s (108 k-points) on 4 vCPUs (AMD EPYC), summing to 17 s.", "Together these used 5.0 vCPU-minutes."]}}